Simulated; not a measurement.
{"formula": "MnCoB2", "space_group": "Amm2", "property": "relaxed structure and formation energy", "method": {"name": "r²SCAN", "program": "dft", "known_error": "On magnetic metals in our tests, it missed measured formation enthalpies by 0.08 eV per atom and volumes by 2% on average. Its competing phases and elements may have used any of our builds. Put on one zero, their energies agreed within 0.13 meV per atom in nine of ten, but about one magnetic run in fifty ended in another state."}, "notes": ["A learned potential took the relaxation's first steps, and DFT finished it. No distortion of lower symmetry was looked for, except any that an order of spins or orbitals brings, so the crystal may be unstable against one.", "The hull is built from a list of measured and predicted phases of these elements, in the same method. Most of those were relaxed by a learned potential and then loosely by DFT, which in a few left the potential's cell as it was.", "In our tests the cohesive energies of 22 transition metals missed by 0.4 eV per atom on average, and a compound carries its elements' errors in proportion.", "The states at the Fermi level are averaged over about 0.1 eV.", "A label such as B1 counts that element's sites, in the structure's order.", "r²SCAN puts the magnetic metals Cr, Fe and Co too low in energy beside many of their compounds, so one that has been made can seem unstable, most of all where that element is among its competing phases. In our tests, the formation energies of CoSb, Co₂P, Zr₂Co, HfCo₂, FeGe, FeSi and Cr₃Si lay about 0.1 to 0.2 eV per atom above measured ones, but those of Pt's alloys with Cr or Fe (CrPt₃, FePt, FePt₃ and Fe₃Pt) lay about as far below.", "r²SCAN can give a metal moments that are too large, or that the real one lacks, and can choose the wrong order."], "structure": {"cell": {"a": 2.89, "b": 3.05, "c": 7.488}, "sites": [["Mn", "2a", 0, 0, 0], ["Co", "2b", 0.5, 0, 0.2896], ["B", "2a", 0, 0, 0.7131], ["B", "2b", 0.5, 0, 0.5789]], "relaxed_in": "r²SCAN", "before_relaxation": {"source": "a calculated one from the Alexandria database", "space_group": "Amm2", "cell": {"a": 2.984, "b": 2.931, "c": 7.389}, "sites": [["Mn", "2a", 0, 0, 0], ["Co", "2b", 0.5, 0, 0.2811], ["B", "2a", 0, 0, 0.7127], ["B", "2b", 0.5, 0, 0.5721]]}}, "values": {"formation_energy_eV_per_atom": -0.313, "energy_above_hull_meV_per_atom": 64, "cohesive_energy_eV_per_atom": 5.4, "band_gap_eV": 0.0, "states_at_fermi_level_per_eV_per_atom": 0.4, "unenhanced_sommerfeld_coefficient_mJ_per_K2_per_mol_of_atoms": 0.94, "density_g_per_cm3": 6.82, "volume_Å3_per_atom": 8.25, "magnetic_order": "ferromagnetic", "kind_of_order_is_decided_in_this_method": true, "net_moment_μB_per_formula_unit": 3.52, "dimensions_of_bonding": 3, "is_polar": true, "nearest_neighbours_Å": {"B–B": 1.76, "Mn–B": 2.15, "Co–B": 2.17}, "neighbours": {"Mn": "7 B (1 at 2.15, 4 at 2.18 and 2 at 2.21 Å), 6 Co (2 at 2.61 and 4 at 2.63 Å) and 4 Mn (2 at 2.89 and 2 at 3.05 Å)", "Co": "7 B (1 at 2.17, 4 at 2.18 and 2 at 2.19 Å) and 6 Mn (2 at 2.61 and 4 at 2.63 Å)", "B1": "2 B at 1.76 Å (110° apart), 3 Mn (1 at 2.15 and 2 at 2.21 Å) and 4 Co at 2.18 Å", "B2": "2 B at 1.76 Å (110° apart), 3 Co (1 at 2.17 and 2 at 2.19 Å) and 4 Mn at 2.18 Å"}, "shortest_distances_of_other_pairs_Å": {"Co–Co": 2.89}, "lowest_mixture_of_other_formulas": [{"formula": "CoB", "space_group": "Pnma", "share_of_atoms": 0.5, "formation_energy_eV_per_atom": -0.287, "structure_is_from": "the Materials Project"}, {"formula": "MnB", "space_group": "Pnma", "share_of_atoms": 0.5, "formation_energy_eV_per_atom": -0.468, "structure_is_from": "the Materials Project"}], "energy_above_that_mixture_meV_per_atom": 64}, "measured": ["Measured on Co0.5Mn0.5B (alloy, Pnma): saturation moment per atom 0.4245 μB (VSM)."], "notes_on_the_results": {"notes": ["The formation energy is relative to antiferromagnetic δ-Mn (lower in r²SCAN than its usual form), ferromagnetic fcc Co (lower in r²SCAN than its usual form) and α-rhombohedral B.", "Another structure of this formula, one from OQMD in space group Pmn2_1, lies 21 meV per atom below the crystal. That structure has a formation energy of −0.335 eV per atom and 8.0 Å³ per atom, and is listed with 8 atoms in its primitive cell. On its own mesh of k-points, that structure's gap is zero in r²SCAN."]}, "run_times": {"relaxation_and_ground_state": ["The learned potential PET-OMat, first guess at the structure, which DFT may not use (4 atoms): 7 s on 4 vCPUs (AMD EPYC).", "r²SCAN single point, 21 runs: from 6 s (4 atoms, 900 k-points, light settings) to 28 s (8 atoms, 480 k-points, spin-polarised, light settings) on 4 vCPUs (AMD EPYC), summing to 4.3 min.", "r²SCAN single point, 7 runs (spin-polarised): from 8 s (8 atoms, 486 k-points, light settings) to 38 s (16 atoms, 864 k-points) on 16 vCPUs (AMD EPYC), summing to 1.7 min.", "r²SCAN relaxation, 7 runs (spin-polarised): from 11 s (4 atoms, 1,200 k-points, 12 steps) to 84 s (16 atoms, 288 k-points, 13 steps) on 16 vCPUs (AMD EPYC), summing to 3.5 min.", "r²SCAN relaxation, 2 runs (4 atoms): 13 s (1,200 k-points, 4 steps) and 18 s (1,120 k-points, 7 steps) on 4 vCPUs (AMD EPYC).", "r²SCAN single point with band energies (4 atoms, 6,318 k-points, bands at 876 k-points, spin-polarised): 22 s on 16 vCPUs (AMD EPYC).", "Together these used 1.8 vCPU-hours."]}}